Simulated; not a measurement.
{"material": "amorphous Mg₀.₇Ba₀.₃O₁ on GaN", "family": "amorphous insulators on GaN and silicon carbide", "design": {"channel": "GaN", "host": "Mg", "guest": "Ba", "share": 0.3, "nitrogen": 0}, "what": "one periodic stack of amorphous Mg₀.₇Ba₀.₃O₁ and GaN(0001), with two interfaces", "formula": "Ba18Ga120Mg42H18N120O69", "method": "Quenched from the melt with the learned potential PET-MAD, and partly relaxed in r²SCAN with the channel's inner planes held. The barriers use this stack's line-up, HSE06 edges for the channel, and dielectric-dependent PBE0 edges for the vibrating glass. The channel is two mirrored halves, whose backs are capped with hydrogen and face each other across a gap.", "check_against_measurements": {"summary": "Barriers for holes were compared with 18 photoemission values from three groups, mostly of simple oxides on GaN. A change of insulator within one group's values was 0.63 eV off, against 1.03 eV for predicting no change, but among the metal oxides alone it was hardly better than predicting no change. Barriers for electrons failed the same check (1.6 eV off, no better than no change), and oxynitrides, the interface's own dipole and the other properties are unchecked.", "properties": {"barrier for holes": {"bar": "missed, with an error in a change of 0.63 eV, where 0.5 was allowed and predicting no change gives 1.03", "least_change_taken_as_resolved": "0.65 eV"}}, "failed": {"barrier for electrons": "an error in a change of 1.63 eV, against a bar of 0.50 and 1.60 for predicting no change"}}, "known_limit": "Against 12 measured cases on GaN and SiC, ten of this method's conduction edges were within about 0.8 eV, as often high as low. MgO's was about 3 eV too low, and that of an oxide of Al and Ti 1.5 eV too high. So a change in the barrier for electrons between insulators was no better than predicting none.", "caveats": ["By our own rule, a cell is partly crystallised if its cations' strongest Bragg peak is over half a perfect crystal's. Glassy ones have 0.15 to 0.4 of it, and some lie between.", "The hybrid's gaps of these glasses can miss those of real films by about 2 eV either way. Silica's is 9.9 eV against a measured 8.9 (Afanas'ev and Stesmans, 2000), and MgO's barriers on GaN are 2.3 eV for holes and 0.1 for electrons, against a measured 1.2 and 2.8 (Supardan and colleagues, 2019)."], "why_null": "On GaN, this method put the conduction edge about 3 eV too low for MgO, and 1.5 eV too high for an oxide of Al and Ti, so it gives no barrier for electrons for insulators like those.", "against_photoemission": "This very pair wasn't compared. In the check's MgO on GaN, the insulator's conduction edge over the channel's valence edge is 2.91 eV below one group's measured value, and the barrier for holes is 1.12 eV above one group's measured value. This design may miss by another amount.", "quench_ps": 13.8, "partly_crystallised": false, "strongest_bragg_peak_of_the_cations": 0.196, "barriers_ev": {"electrons": null, "holes": 0.733}, "r2scan_gap_at_one_k_point_ev": 2.074, "largest_force_left_ev_angstrom": 0.093, "structure_from_learned_potential": {"lattice_angstrom": [[9.567, 5.524, 0.0], [-9.567, 5.524, 0.0], [0.0, 0.0, 49.572]], "sites_fractional": [["Ga", 0.9975, 0.4984, 0.5653], ["Ga", 0.1684, 0.8349, 0.5655], ["Ga", 0.0021, 0.0006, 0.5672], ["Ga", 0.168, 0.3324, 0.5652], ["Ga", 0.3369, 0.6632, 0.5662], ["Ga", 0.3316, 0.1656, 0.5677], ["Ga", 0.5029, 0.5016, 0.5648], ["Ga", 0.6695, 0.8345, 0.5581], ["Ga", 0.5024, 0.0037, 0.5674], ["Ga", 0.6621, 0.3306, 0.5667], ["Ga", 0.837, 0.6708, 0.5665], ["Ga", 0.8293, 0.1658, 0.567], ["N", 0.1689, 0.6657, 0.5537], ["N", 0.3355, 0.001, 0.5535], ["N", 0.1674, 0.1657, 0.5531], ["N", 0.3349, 0.4996, 0.5521], ["N", 0.5008, 0.8347, 0.5535], ["N", 0.4982, 0.3315, 0.5531], ["N", 0.6705, 0.6683, 0.5521], ["N", 0.8356, 0.0031, 0.553], ["N", 0.6657, 0.1672, 0.553], ["N", 0.8301, 0.4988, 0.5535], ["N", 0.0024, 0.8346, 0.5526], ["N", 0.9983, 0.3313, 0.5532], ["Ga", 0.1667, 0.6666, 0.5139], ["Ga", 0.3336, 0.0008, 0.5141], ["Ga", 0.1675, 0.1665, 0.5139], ["Ga", 0.3332, 0.4997, 0.5133], ["Ga", 0.4979, 0.8338, 0.513], ["Ga", 0.4994, 0.332, 0.5139], ["Ga", 0.6674, 0.6648, 0.5125], ["Ga", 0.8365, 0.0031, 0.513], ["Ga", 0.6666, 0.167, 0.5138], ["Ga", 0.8325, 0.4994, 0.514], ["Ga", 0.0004, 0.8336, 0.5137], ["Ga", 0.9999, 0.3331, 0.5138], ["N", 0.0, 0.5, 0.5007], ["N", 0.1667, 0.8333, 0.5007], ["N", 0.0, 0.0, 0.5007], ["N", 0.1667, 0.3333, 0.5007], ["N", 0.3333, 0.6667, 0.5007], ["N", 0.3333, 0.1667, 0.5007], ["N", 0.5, 0.5, 0.5007], ["N", 0.6667, 0.8333, 0.5007], ["N", 0.5, 0.0, 0.5007], ["N", 0.6667, 0.3333, 0.5007], ["N", 0.8333, 0.6667, 0.5007], ["N", 0.8333, 0.1667, 0.5007], ["Ga", 0.0, 0.5, 0.4612], ["Ga", 0.1667, 0.8333, 0.4612], ["Ga", 0.0, 0.0, 0.4612], ["Ga", 0.1667, 0.3333, 0.4612], ["Ga", 0.3333, 0.6667, 0.4612], ["Ga", 0.3333, 0.1667, 0.4612], ["Ga", 0.5, 0.5, 0.4612], ["Ga", 0.6667, 0.8333, 0.4612], ["Ga", 0.5, 0.0, 0.4612], ["Ga", 0.6667, 0.3333, 0.4612], ["Ga", 0.8333, 0.6667, 0.4612], ["Ga", 0.8333, 0.1667, 0.4612], ["N", 0.1667, 0.6667, 0.4483], ["N", 0.3333, 1.0, 0.4483], ["N", 0.1667, 0.1667, 0.4483], ["N", 0.3333, 0.5, 0.4483], ["N", 0.5, 0.8333, 0.4483], ["N", 0.5, 0.3333, 0.4483], ["N", 0.6667, 0.6667, 0.4483], ["N", 0.8333, 1.0, 0.4483], ["N", 0.6667, 0.1667, 0.4483], ["N", 0.8333, 0.5, 0.4483], ["N", 0.0, 0.8333, 0.4483], ["N", 1.0, 0.3333, 0.4483], ["Ga", 0.1667, 0.6667, 0.4088], ["Ga", 0.3333, 1.0, 0.4088], ["Ga", 0.1667, 0.1667, 0.4088], ["Ga", 0.3333, 0.5, 0.4088], ["Ga", 0.5, 0.8333, 0.4088], ["Ga", 0.5, 0.3333, 0.4088], ["Ga", 0.6667, 0.6667, 0.4088], ["Ga", 0.8333, 1.0, 0.4088], ["Ga", 0.6667, 0.1667, 0.4088], ["Ga", 0.8333, 0.5, 0.4088], ["Ga", 0.0, 0.8333, 0.4088], ["Ga", 1.0, 0.3333, 0.4088], ["N", 0.0, 0.5, 0.3959], ["N", 0.1667, 0.8333, 0.3959], ["N", 0.0, 0.0, 0.3959], ["N", 0.1667, 0.3333, 0.3959], ["N", 0.3333, 0.6667, 0.3959], ["N", 0.3333, 0.1667, 0.3959], ["N", 0.5, 0.5, 0.3959], ["N", 0.6667, 0.8333, 0.3959], ["N", 0.5, 0.0, 0.3959], ["N", 0.6667, 0.3333, 0.3959], ["N", 0.8333, 0.6667, 0.3959], ["N", 0.8333, 0.1667, 0.3959], ["Ga", 0.0, 0.5, 0.3564], ["Ga", 0.1667, 0.8333, 0.3564], ["Ga", 0.0, 0.0, 0.3564], ["Ga", 0.1667, 0.3333, 0.3564], ["Ga", 0.3333, 0.6667, 0.3564], ["Ga", 0.3333, 0.1667, 0.3564], ["Ga", 0.5, 0.5, 0.3564], ["Ga", 0.6667, 0.8333, 0.3564], ["Ga", 0.5, 0.0, 0.3564], ["Ga", 0.6667, 0.3333, 0.3564], ["Ga", 0.8333, 0.6667, 0.3564], ["Ga", 0.8333, 0.1667, 0.3564], ["N", 0.1667, 0.6667, 0.3435], ["N", 0.3333, 1.0, 0.3435], ["N", 0.1667, 0.1667, 0.3435], ["N", 0.3333, 0.5, 0.3435], ["N", 0.5, 0.8333, 0.3435], ["N", 0.5, 0.3333, 0.3435], ["N", 0.6667, 0.6667, 0.3435], ["N", 0.8333, 1.0, 0.3435], ["N", 0.6667, 0.1667, 0.3435], ["N", 0.8333, 0.5, 0.3435], ["N", 0.0, 0.8333, 0.3435], ["N", 1.0, 0.3333, 0.3435], ["H", 0.3333, 1.0, 0.3229], ["H", 0.1667, 0.1667, 0.3229], ["H", 0.3333, 0.5, 0.3229], ["H", 0.5, 0.8333, 0.3229], ["H", 0.6667, 0.6667, 0.3229], ["H", 0.6667, 0.1667, 0.3229], ["H", 0.8333, 0.5, 0.3229], ["H", 0.0, 0.8333, 0.3229], ["H", 1.0, 0.3333, 0.3229], ["Ga", 0.9968, 0.5023, 0.0006], ["Ga", 0.1684, 0.8344, 0.0081], ["Ga", 0.0014, 0.0043, 0.9983], ["Ga", 0.169, 0.3356, 0.9988], ["Ga", 0.3317, 0.6646, 0.9986], ["Ga", 0.3304, 0.1664, 0.9983], ["Ga", 0.5028, 0.4987, 0.9986], ["Ga", 0.6636, 0.8306, 0.0003], ["Ga", 0.5029, 0.9961, 0.9998], ["Ga", 0.6652, 0.328, 0.9986], ["Ga", 0.8366, 0.669, 0.0005], ["Ga", 0.836, 0.1662, 0.0018], ["N", 0.1669, 0.6662, 0.0135], ["N", 0.3369, 0.0017, 0.0129], ["N", 0.1663, 0.1675, 0.0123], ["N", 0.3357, 0.4999, 0.0124], ["N", 0.4971, 0.8287, 0.0131], ["N", 0.4999, 0.3304, 0.0118], ["N", 0.6679, 0.6665, 0.0129], ["N", 0.8326, 0.9964, 0.013], ["N", 0.6671, 0.1652, 0.0133], ["N", 0.8281, 0.498, 0.0129], ["N", 0.0028, 0.8387, 0.0135], ["N", 0.0024, 0.3364, 0.0132], ["Ga", 0.1671, 0.6644, 0.0533], ["Ga", 0.3363, 0.003, 0.0529], ["Ga", 0.1667, 0.167, 0.0518], ["Ga", 0.3338, 0.4996, 0.0517], ["Ga", 0.4995, 0.8324, 0.0523], ["Ga", 0.5005, 0.3335, 0.0515], ["Ga", 0.6659, 0.6663, 0.0521], ["Ga", 0.8332, 0.9992, 0.0523], ["Ga", 0.6669, 0.1671, 0.0524], ["Ga", 0.8319, 0.4991, 0.0522], ["Ga", 0.9983, 0.8343, 0.0532], ["Ga", 0.0009, 0.3336, 0.0523], ["N", 0.0, 0.5, 0.0653], ["N", 0.1667, 0.8333, 0.0653], ["N", 0.0, 0.0, 0.0653], ["N", 0.1667, 0.3333, 0.0653], ["N", 0.3333, 0.6667, 0.0653], ["N", 0.3333, 0.1667, 0.0653], ["N", 0.5, 0.5, 0.0653], ["N", 0.6667, 0.8333, 0.0653], ["N", 0.5, 0.0, 0.0653], ["N", 0.6667, 0.3333, 0.0653], ["N", 0.8333, 0.6667, 0.0653], ["N", 0.8333, 0.1667, 0.0653], ["Ga", 0.0, 0.5, 0.1048], ["Ga", 0.1667, 0.8333, 0.1048], ["Ga", 0.0, 0.0, 0.1048], ["Ga", 0.1667, 0.3333, 0.1048], ["Ga", 0.3333, 0.6667, 0.1048], ["Ga", 0.3333, 0.1667, 0.1048], ["Ga", 0.5, 0.5, 0.1048], ["Ga", 0.6667, 0.8333, 0.1048], ["Ga", 0.5, 0.0, 0.1048], ["Ga", 0.6667, 0.3333, 0.1048], ["Ga", 0.8333, 0.6667, 0.1048], ["Ga", 0.8333, 0.1667, 0.1048], ["N", 0.1667, 0.6667, 0.1177], ["N", 0.3333, 1.0, 0.1177], ["N", 0.1667, 0.1667, 0.1177], ["N", 0.3333, 0.5, 0.1177], ["N", 0.5, 0.8333, 0.1177], ["N", 0.5, 0.3333, 0.1177], ["N", 0.6667, 0.6667, 0.1177], ["N", 0.8333, 1.0, 0.1177], ["N", 0.6667, 0.1667, 0.1177], ["N", 0.8333, 0.5, 0.1177], ["N", 0.0, 0.8333, 0.1177], ["N", 1.0, 0.3333, 0.1177], ["Ga", 0.1667, 0.6667, 0.1572], ["Ga", 0.3333, 1.0, 0.1572], ["Ga", 0.1667, 0.1667, 0.1572], ["Ga", 0.3333, 0.5, 0.1572], ["Ga", 0.5, 0.8333, 0.1572], ["Ga", 0.5, 0.3333, 0.1572], ["Ga", 0.6667, 0.6667, 0.1572], ["Ga", 0.8333, 1.0, 0.1572], ["Ga", 0.6667, 0.1667, 0.1572], ["Ga", 0.8333, 0.5, 0.1572], ["Ga", 0.0, 0.8333, 0.1572], ["Ga", 1.0, 0.3333, 0.1572], ["N", 0.0, 0.5, 0.1701], ["N", 0.1667, 0.8333, 0.1701], ["N", 0.0, 0.0, 0.1701], ["N", 0.1667, 0.3333, 0.1701], ["N", 0.3333, 0.6667, 0.1701], ["N", 0.3333, 0.1667, 0.1701], ["N", 0.5, 0.5, 0.1701], ["N", 0.6667, 0.8333, 0.1701], ["N", 0.5, 0.0, 0.1701], ["N", 0.6667, 0.3333, 0.1701], ["N", 0.8333, 0.6667, 0.1701], ["N", 0.8333, 0.1667, 0.1701], ["Ga", 0.0, 0.5, 0.2096], ["Ga", 0.1667, 0.8333, 0.2096], ["Ga", 0.0, 0.0, 0.2096], ["Ga", 0.1667, 0.3333, 0.2096], ["Ga", 0.3333, 0.6667, 0.2096], ["Ga", 0.3333, 0.1667, 0.2096], ["Ga", 0.5, 0.5, 0.2096], ["Ga", 0.6667, 0.8333, 0.2096], ["Ga", 0.5, 0.0, 0.2096], ["Ga", 0.6667, 0.3333, 0.2096], ["Ga", 0.8333, 0.6667, 0.2096], ["Ga", 0.8333, 0.1667, 0.2096], ["N", 0.1667, 0.6667, 0.2225], ["N", 0.3333, 1.0, 0.2225], ["N", 0.1667, 0.1667, 0.2225], ["N", 0.3333, 0.5, 0.2225], ["N", 0.5, 0.8333, 0.2225], ["N", 0.5, 0.3333, 0.2225], ["N", 0.6667, 0.6667, 0.2225], ["N", 0.8333, 1.0, 0.2225], ["N", 0.6667, 0.1667, 0.2225], ["N", 0.8333, 0.5, 0.2225], ["N", 0.0, 0.8333, 0.2225], ["N", 1.0, 0.3333, 0.2225], ["H", 0.3333, 1.0, 0.2431], ["H", 0.1667, 0.1667, 0.2431], ["H", 0.3333, 0.5, 0.2431], ["H", 0.5, 0.8333, 0.2431], ["H", 0.6667, 0.6667, 0.2431], ["H", 0.6667, 0.1667, 0.2431], ["H", 0.8333, 0.5, 0.2431], ["H", 0.0, 0.8333, 0.2431], ["H", 1.0, 0.3333, 0.2431], ["Mg", 0.0129, 0.6335, 0.7175], ["O", 0.0764, 0.891, 0.6555], ["Ba", 0.7221, 0.5257, 0.9338], ["O", 0.3921, 0.0523, 0.9145], ["Mg", 0.0001, 0.4948, 0.6601], ["Mg", 0.6699, 0.1771, 0.6237], ["O", 0.0374, 0.9046, 0.8159], ["Mg", 0.8727, 0.7692, 0.7453], ["O", 0.3978, 0.0643, 0.737], ["Mg", 0.9852, 0.4864, 0.8269], ["O", 0.8161, 0.7921, 0.9108], ["Mg", 0.6506, 0.5392, 0.7963], ["O", 0.9091, 0.7379, 0.708], ["O", 0.841, 0.1638, 0.9646], ["O", 0.6383, 0.3914, 0.7072], ["Ba", 0.7774, 0.3412, 0.7732], ["Mg", 0.3412, 0.4828, 0.6177], ["O", 0.3834, 0.3844, 0.6492], ["O", 0.3399, 0.6546, 0.6036], ["O", 0.0961, 0.6924, 0.8312], ["O", 0.7426, 0.0541, 0.9096], ["O", 0.4461, 0.5927, 0.9101], ["Mg", 0.7586, 0.3577, 0.6847], ["O", 0.4859, 0.3238, 0.8765], ["Mg", 0.9228, 0.7021, 0.8199], ["O", 0.694, 0.1358, 0.8134], ["O", 0.1562, 0.0701, 0.7114], ["O", 0.1912, 0.0141, 0.8682], ["Mg", 0.389, 0.135, 0.7719], ["O", 0.8183, 0.491, 0.6544], ["Ba", 0.3794, 0.2574, 0.825], ["Mg", 0.8636, 0.1762, 0.6763], ["Mg", 0.1046, 0.2545, 0.8019], ["Mg", 0.4953, 0.9782, 0.8178], ["O", 0.9975, 0.989, 0.603], ["O", 0.5024, 0.7304, 0.684], ["Mg", 0.8262, 0.8381, 0.949], ["O", 0.518, 0.5086, 0.9615], ["O", 0.3393, 0.1635, 0.6052], ["Mg", 0.4846, 0.6566, 0.9471], ["O", 0.9024, 0.9584, 0.7501], ["O", 0.4608, 0.0297, 0.8548], ["O", 0.2048, 0.7886, 0.7081], ["O", 0.9251, 0.3263, 0.8562], ["Ba", 0.197, 0.7326, 0.7796], ["Mg", 0.4819, 0.1337, 0.948], ["O", 0.9933, 0.3596, 0.9217], ["O", 0.3184, 0.6501, 0.9618], ["O", 0.8211, 0.1724, 0.6037], ["O", 0.8078, 0.1666, 0.7239], ["O", 0.9905, 0.512, 0.9641], ["O", 0.8098, 0.4958, 0.8157], ["O", 0.2157, 0.19, 0.7768], ["Mg", 0.8554, 0.3318, 0.9496], ["O", 0.849, 0.6745, 0.603], ["Ba", 0.335, 0.3325, 0.9249], ["O", 0.9942, 0.4986, 0.6035], ["O", 0.6674, 0.3067, 0.9602], ["O", 0.0698, 0.8421, 0.7595], ["O", 0.0402, 0.1366, 0.9045], ["Mg", 0.2242, 0.2297, 0.7369], ["O", 0.5096, 0.013, 0.6044], ["Mg", 0.1999, 0.8198, 0.6693], ["Ba", 0.6898, 0.619, 0.6802], ["Mg", 0.384, 0.1133, 0.8796], ["Mg", 0.8615, 0.1556, 0.8324], ["Mg", 0.1742, 0.6621, 0.6146], ["Mg", 0.1985, 0.9113, 0.8349], ["O", 0.1045, 0.435, 0.8045], ["O", 0.6959, 0.6133, 0.7593], ["Mg", 0.6799, 0.0087, 0.9479], ["Mg", 0.3386, 0.9988, 0.6204], ["Mg", 0.4861, 0.3451, 0.6185], ["O", 0.1662, 0.3405, 0.6021], ["O", 0.6941, 0.175, 0.664], ["O", 0.3261, 0.1494, 0.9617], ["O", 0.6536, 0.3316, 0.6049], ["O", 0.9245, 0.083, 0.8024], ["O", 0.8805, 0.024, 0.8583], ["O", 0.1829, 0.6507, 0.6527], ["O", 0.0148, 0.3237, 0.6535], ["O", 0.5138, 0.9944, 0.9632], ["O", 0.8633, 0.7021, 0.9645], ["Ba", 0.2737, 0.5004, 0.6884], ["O", 0.3421, 0.0053, 0.8032], ["Ba", 0.1167, 0.1495, 0.6411], ["Mg", 0.9506, 0.0967, 0.7212], ["O", 0.4968, 0.7336, 0.8545], ["Ba", 0.5169, 0.8352, 0.6395], ["Ba", 0.1352, 0.9382, 0.9265], ["O", 0.1761, 0.8329, 0.6032], ["Mg", 0.8819, 0.9235, 0.8262], ["O", 0.4851, 0.8125, 0.7951], ["Ba", 0.5133, 0.9592, 0.7041], ["Ba", 0.6775, 0.2834, 0.8527], ["Mg", 0.1421, 0.4973, 0.9471], ["Ba", 0.3539, 0.5225, 0.7676], ["O", 0.545, 0.3324, 0.7777], ["Mg", 0.0017, 0.9207, 0.689], ["O", 0.103, 0.2988, 0.7278], ["O", 0.0037, 0.5234, 0.7505], ["Mg", 0.1991, 0.9345, 0.7292], ["O", 0.1635, 0.3386, 0.9616], ["Mg", 0.9239, 0.2345, 0.8919], ["Mg", 0.0069, 0.8349, 0.6189], ["O", 0.4659, 0.5162, 0.8111], ["Mg", 0.5756, 0.4327, 0.7409], ["Mg", 0.049, 0.9902, 0.779], ["Mg", 0.8216, 0.5027, 0.6165], ["Ba", 0.2496, 0.5114, 0.8503], ["Mg", 0.0896, 0.1132, 0.8659], ["O", 0.7442, 0.7263, 0.8211], ["Mg", 0.9743, 0.3633, 0.7281], ["Ba", 0.4804, 0.878, 0.8921], ["O", 0.3839, 0.9742, 0.6578], ["O", 0.9917, 0.0092, 0.9608], ["Mg", 0.0039, 0.1822, 0.9432], ["O", 0.656, 0.8294, 0.9618], ["O", 0.5089, 0.5102, 0.601], ["O", 0.171, 0.2617, 0.8396], ["Mg", 0.5548, 0.7191, 0.8187], ["Mg", 0.8457, 0.9647, 0.8956], ["Ba", 0.6149, 0.6164, 0.874], ["Mg", 0.9953, 0.3273, 0.615], ["Ba", 0.4061, 0.2085, 0.6881], ["O", 0.3962, 0.4012, 0.7279], ["O", 0.9562, 0.4561, 0.6972], ["O", 0.9075, 0.0296, 0.6829], ["Ba", 0.7172, 0.9891, 0.7696]]}, "structure_after_r2scan": {"lattice_angstrom": [[9.567, 5.524, 0.0], [-9.567, 5.524, 0.0], [0.0, 0.0, 49.572]], "sites_fractional": [["Ga", 0.9972, 0.4987, 0.5655], ["Ga", 0.168, 0.8351, 0.5657], ["Ga", 0.0016, 0.0009, 0.5675], ["Ga", 0.1673, 0.3327, 0.5656], ["Ga", 0.3361, 0.6633, 0.5665], ["Ga", 0.3314, 0.1658, 0.568], ["Ga", 0.502, 0.5016, 0.565], ["Ga", 0.6691, 0.8348, 0.5588], ["Ga", 0.5018, 0.004, 0.5675], ["Ga", 0.6615, 0.3308, 0.5668], ["Ga", 0.8367, 0.6711, 0.5666], ["Ga", 0.829, 0.1664, 0.567], ["N", 0.1683, 0.6659, 0.5538], ["N", 0.335, 0.0013, 0.5535], ["N", 0.1673, 0.1663, 0.5534], ["N", 0.3342, 0.4998, 0.5522], ["N", 0.5002, 0.8348, 0.5536], ["N", 0.4977, 0.3316, 0.5531], ["N", 0.6699, 0.6684, 0.5522], ["N", 0.8353, 0.0034, 0.5531], ["N", 0.6651, 0.1675, 0.553], ["N", 0.83, 0.499, 0.5536], ["N", 0.0022, 0.8349, 0.5527], ["N", 0.9982, 0.3322, 0.5532], ["Ga", 0.1666, 0.6666, 0.5141], ["Ga", 0.3336, 0.001, 0.5143], ["Ga", 0.1675, 0.1666, 0.5142], ["Ga", 0.333, 0.4996, 0.5135], ["Ga", 0.4979, 0.8339, 0.5133], ["Ga", 0.4993, 0.3319, 0.5141], ["Ga", 0.6673, 0.665, 0.5128], ["Ga", 0.8363, 0.003, 0.5133], ["Ga", 0.6664, 0.1672, 0.514], ["Ga", 0.8325, 0.4994, 0.5141], ["Ga", 0.0005, 0.8338, 0.5139], ["Ga", 0.9999, 0.3333, 0.514], ["N", 0.0, 0.5, 0.5007], ["N", 0.1667, 0.8333, 0.5007], ["N", 0.0, 0.0, 0.5007], ["N", 0.1667, 0.3333, 0.5007], ["N", 0.3333, 0.6667, 0.5007], ["N", 0.3333, 0.1667, 0.5007], ["N", 0.5, 0.5, 0.5007], ["N", 0.6667, 0.8333, 0.5007], ["N", 0.5, 0.0, 0.5007], ["N", 0.6667, 0.3333, 0.5007], ["N", 0.8333, 0.6667, 0.5007], ["N", 0.8333, 0.1667, 0.5007], ["Ga", 0.0, 0.5, 0.4612], ["Ga", 0.1667, 0.8333, 0.4612], ["Ga", 0.0, 0.0, 0.4612], ["Ga", 0.1667, 0.3333, 0.4612], ["Ga", 0.3333, 0.6667, 0.4612], ["Ga", 0.3333, 0.1667, 0.4612], ["Ga", 0.5, 0.5, 0.4612], ["Ga", 0.6667, 0.8333, 0.4612], ["Ga", 0.5, 0.0, 0.4612], ["Ga", 0.6667, 0.3333, 0.4612], ["Ga", 0.8333, 0.6667, 0.4612], ["Ga", 0.8333, 0.1667, 0.4612], ["N", 0.1667, 0.6667, 0.4483], ["N", 0.3333, 1.0, 0.4483], ["N", 0.1667, 0.1667, 0.4483], ["N", 0.3333, 0.5, 0.4483], ["N", 0.5, 0.8333, 0.4483], ["N", 0.5, 0.3333, 0.4483], ["N", 0.6667, 0.6667, 0.4483], ["N", 0.8333, 1.0, 0.4483], ["N", 0.6667, 0.1667, 0.4483], ["N", 0.8333, 0.5, 0.4483], ["N", 0.0, 0.8333, 0.4483], ["N", 1.0, 0.3333, 0.4483], ["Ga", 0.1667, 0.6667, 0.4088], ["Ga", 0.3333, 1.0, 0.4088], ["Ga", 0.1667, 0.1667, 0.4088], ["Ga", 0.3333, 0.5, 0.4088], ["Ga", 0.5, 0.8333, 0.4088], ["Ga", 0.5, 0.3333, 0.4088], ["Ga", 0.6667, 0.6667, 0.4088], ["Ga", 0.8333, 1.0, 0.4088], ["Ga", 0.6667, 0.1667, 0.4088], ["Ga", 0.8333, 0.5, 0.4088], ["Ga", 0.0, 0.8333, 0.4088], ["Ga", 1.0, 0.3333, 0.4088], ["N", 0.0, 0.5, 0.3959], ["N", 0.1667, 0.8333, 0.3959], ["N", 0.0, 0.0, 0.3959], ["N", 0.1667, 0.3333, 0.3959], ["N", 0.3333, 0.6667, 0.3959], ["N", 0.3333, 0.1667, 0.3959], ["N", 0.5, 0.5, 0.3959], ["N", 0.6667, 0.8333, 0.3959], ["N", 0.5, 0.0, 0.3959], ["N", 0.6667, 0.3333, 0.3959], ["N", 0.8333, 0.6667, 0.3959], ["N", 0.8333, 0.1667, 0.3959], ["Ga", 0.0, 0.5, 0.3564], ["Ga", 0.1667, 0.8333, 0.3564], ["Ga", 0.0, 0.0, 0.3564], ["Ga", 0.1667, 0.3333, 0.3564], ["Ga", 0.3333, 0.6667, 0.3564], ["Ga", 0.3333, 0.1667, 0.3564], ["Ga", 0.5, 0.5, 0.3564], ["Ga", 0.6667, 0.8333, 0.3564], ["Ga", 0.5, 0.0, 0.3564], ["Ga", 0.6667, 0.3333, 0.3564], ["Ga", 0.8333, 0.6667, 0.3564], ["Ga", 0.8333, 0.1667, 0.3564], ["N", 0.1667, 0.6667, 0.3435], ["N", 0.3333, 1.0, 0.3435], ["N", 0.1667, 0.1667, 0.3435], ["N", 0.3333, 0.5, 0.3435], ["N", 0.5, 0.8333, 0.3435], ["N", 0.5, 0.3333, 0.3435], ["N", 0.6667, 0.6667, 0.3435], ["N", 0.8333, 1.0, 0.3435], ["N", 0.6667, 0.1667, 0.3435], ["N", 0.8333, 0.5, 0.3435], ["N", 0.0, 0.8333, 0.3435], ["N", 1.0, 0.3333, 0.3435], ["H", 0.3333, 1.0, 0.3229], ["H", 0.1667, 0.1667, 0.3229], ["H", 0.3333, 0.5, 0.3229], ["H", 0.5, 0.8333, 0.3229], ["H", 0.6667, 0.6667, 0.3229], ["H", 0.6667, 0.1667, 0.3229], ["H", 0.8333, 0.5, 0.3229], ["H", 0.0, 0.8333, 0.3229], ["H", 1.0, 0.3333, 0.3229], ["Ga", 0.9963, 0.5013, 0.0009], ["Ga", 0.1678, 0.8341, 0.0075], ["Ga", 0.0008, 0.0042, 0.9983], ["Ga", 0.1684, 0.3351, 0.9988], ["Ga", 0.3309, 0.6645, 0.9986], ["Ga", 0.3298, 0.1666, 0.9981], ["Ga", 0.5017, 0.4983, 0.9984], ["Ga", 0.6632, 0.8301, 0.0002], ["Ga", 0.5023, 0.9962, 0.9999], ["Ga", 0.6649, 0.3283, 0.9984], ["Ga", 0.8351, 0.6675, 0.0001], ["Ga", 0.8356, 0.1664, 0.0018], ["N", 0.1665, 0.6661, 0.0135], ["N", 0.3363, 0.0017, 0.0128], ["N", 0.1657, 0.1671, 0.0124], ["N", 0.3353, 0.4999, 0.0124], ["N", 0.497, 0.8288, 0.0131], ["N", 0.4996, 0.3305, 0.0118], ["N", 0.6672, 0.6662, 0.0128], ["N", 0.832, 0.9963, 0.013], ["N", 0.667, 0.1656, 0.0133], ["N", 0.8278, 0.4977, 0.013], ["N", 0.0019, 0.8377, 0.0131], ["N", 0.0023, 0.3357, 0.0134], ["Ga", 0.1672, 0.6647, 0.0532], ["Ga", 0.3361, 0.0029, 0.0527], ["Ga", 0.1666, 0.1671, 0.0517], ["Ga", 0.3338, 0.4996, 0.0516], ["Ga", 0.4996, 0.8325, 0.0522], ["Ga", 0.5004, 0.3336, 0.0514], ["Ga", 0.6659, 0.6662, 0.052], ["Ga", 0.833, 0.9991, 0.0522], ["Ga", 0.6669, 0.1673, 0.0523], ["Ga", 0.8316, 0.499, 0.0521], ["Ga", 0.9982, 0.8343, 0.0529], ["Ga", 0.001, 0.3335, 0.0523], ["N", 0.0, 0.5, 0.0653], ["N", 0.1667, 0.8333, 0.0653], ["N", 0.0, 0.0, 0.0653], ["N", 0.1667, 0.3333, 0.0653], ["N", 0.3333, 0.6667, 0.0653], ["N", 0.3333, 0.1667, 0.0653], ["N", 0.5, 0.5, 0.0653], ["N", 0.6667, 0.8333, 0.0653], ["N", 0.5, 0.0, 0.0653], ["N", 0.6667, 0.3333, 0.0653], ["N", 0.8333, 0.6667, 0.0653], ["N", 0.8333, 0.1667, 0.0653], ["Ga", 0.0, 0.5, 0.1048], ["Ga", 0.1667, 0.8333, 0.1048], ["Ga", 0.0, 0.0, 0.1048], ["Ga", 0.1667, 0.3333, 0.1048], ["Ga", 0.3333, 0.6667, 0.1048], ["Ga", 0.3333, 0.1667, 0.1048], ["Ga", 0.5, 0.5, 0.1048], ["Ga", 0.6667, 0.8333, 0.1048], ["Ga", 0.5, 0.0, 0.1048], ["Ga", 0.6667, 0.3333, 0.1048], ["Ga", 0.8333, 0.6667, 0.1048], ["Ga", 0.8333, 0.1667, 0.1048], ["N", 0.1667, 0.6667, 0.1177], ["N", 0.3333, 1.0, 0.1177], ["N", 0.1667, 0.1667, 0.1177], ["N", 0.3333, 0.5, 0.1177], ["N", 0.5, 0.8333, 0.1177], ["N", 0.5, 0.3333, 0.1177], ["N", 0.6667, 0.6667, 0.1177], ["N", 0.8333, 1.0, 0.1177], ["N", 0.6667, 0.1667, 0.1177], ["N", 0.8333, 0.5, 0.1177], ["N", 0.0, 0.8333, 0.1177], ["N", 1.0, 0.3333, 0.1177], ["Ga", 0.1667, 0.6667, 0.1572], ["Ga", 0.3333, 1.0, 0.1572], ["Ga", 0.1667, 0.1667, 0.1572], ["Ga", 0.3333, 0.5, 0.1572], ["Ga", 0.5, 0.8333, 0.1572], ["Ga", 0.5, 0.3333, 0.1572], ["Ga", 0.6667, 0.6667, 0.1572], ["Ga", 0.8333, 1.0, 0.1572], ["Ga", 0.6667, 0.1667, 0.1572], ["Ga", 0.8333, 0.5, 0.1572], ["Ga", 0.0, 0.8333, 0.1572], ["Ga", 1.0, 0.3333, 0.1572], ["N", 0.0, 0.5, 0.1701], ["N", 0.1667, 0.8333, 0.1701], ["N", 0.0, 0.0, 0.1701], ["N", 0.1667, 0.3333, 0.1701], ["N", 0.3333, 0.6667, 0.1701], ["N", 0.3333, 0.1667, 0.1701], ["N", 0.5, 0.5, 0.1701], ["N", 0.6667, 0.8333, 0.1701], ["N", 0.5, 0.0, 0.1701], ["N", 0.6667, 0.3333, 0.1701], ["N", 0.8333, 0.6667, 0.1701], ["N", 0.8333, 0.1667, 0.1701], ["Ga", 0.0, 0.5, 0.2096], ["Ga", 0.1667, 0.8333, 0.2096], ["Ga", 0.0, 0.0, 0.2096], ["Ga", 0.1667, 0.3333, 0.2096], ["Ga", 0.3333, 0.6667, 0.2096], ["Ga", 0.3333, 0.1667, 0.2096], ["Ga", 0.5, 0.5, 0.2096], ["Ga", 0.6667, 0.8333, 0.2096], ["Ga", 0.5, 0.0, 0.2096], ["Ga", 0.6667, 0.3333, 0.2096], ["Ga", 0.8333, 0.6667, 0.2096], ["Ga", 0.8333, 0.1667, 0.2096], ["N", 0.1667, 0.6667, 0.2225], ["N", 0.3333, 1.0, 0.2225], ["N", 0.1667, 0.1667, 0.2225], ["N", 0.3333, 0.5, 0.2225], ["N", 0.5, 0.8333, 0.2225], ["N", 0.5, 0.3333, 0.2225], ["N", 0.6667, 0.6667, 0.2225], ["N", 0.8333, 1.0, 0.2225], ["N", 0.6667, 0.1667, 0.2225], ["N", 0.8333, 0.5, 0.2225], ["N", 0.0, 0.8333, 0.2225], ["N", 1.0, 0.3333, 0.2225], ["H", 0.3333, 1.0, 0.2431], ["H", 0.1667, 0.1667, 0.2431], ["H", 0.3333, 0.5, 0.2431], ["H", 0.5, 0.8333, 0.2431], ["H", 0.6667, 0.6667, 0.2431], ["H", 0.6667, 0.1667, 0.2431], ["H", 0.8333, 0.5, 0.2431], ["H", 0.0, 0.8333, 0.2431], ["H", 1.0, 0.3333, 0.2431], ["Mg", 0.0088, 0.6351, 0.718], ["O", 0.0772, 0.8909, 0.6557], ["Ba", 0.7148, 0.5231, 0.9325], ["O", 0.3927, 0.0528, 0.9144], ["Mg", 0.9976, 0.4957, 0.6606], ["Mg", 0.6688, 0.1779, 0.6237], ["O", 0.0323, 0.9108, 0.8166], ["Mg", 0.87, 0.7725, 0.7455], ["O", 0.3926, 0.0673, 0.7375], ["Mg", 0.988, 0.4922, 0.826], ["O", 0.8166, 0.7937, 0.9104], ["Mg", 0.6458, 0.5459, 0.7962], ["O", 0.9048, 0.7386, 0.7084], ["O", 0.8404, 0.1639, 0.9647], ["O", 0.6343, 0.3877, 0.7081], ["Ba", 0.7715, 0.349, 0.7733], ["Mg", 0.3392, 0.4838, 0.6183], ["O", 0.3817, 0.3864, 0.6498], ["O", 0.3393, 0.6556, 0.6038], ["O", 0.0944, 0.6987, 0.8306], ["O", 0.7461, 0.0573, 0.9102], ["O", 0.4413, 0.5908, 0.9099], ["Mg", 0.7559, 0.3575, 0.6852], ["O", 0.4921, 0.3315, 0.8781], ["Mg", 0.9203, 0.7076, 0.8192], ["O", 0.6966, 0.1491, 0.8131], ["O", 0.1505, 0.0713, 0.7118], ["O", 0.1962, 0.0193, 0.8683], ["Mg", 0.3824, 0.1382, 0.7725], ["O", 0.8145, 0.4904, 0.6547], ["Ba", 0.3841, 0.2662, 0.8255], ["Mg", 0.86, 0.1768, 0.6775], ["Mg", 0.105, 0.2574, 0.8026], ["Mg", 0.4985, 0.9903, 0.8179], ["O", 0.9943, 0.9885, 0.6034], ["O", 0.5024, 0.7335, 0.684], ["Mg", 0.825, 0.8361, 0.9488], ["O", 0.5157, 0.5089, 0.9615], ["O", 0.3391, 0.1642, 0.6055], ["Mg", 0.4818, 0.6561, 0.9468], ["O", 0.8977, 0.9609, 0.7504], ["O", 0.4748, 0.0432, 0.8555], ["O", 0.2019, 0.7896, 0.7091], ["O", 0.9293, 0.3342, 0.8561], ["Ba", 0.1997, 0.7407, 0.7795], ["Mg", 0.4809, 0.1343, 0.9479], ["O", 0.9934, 0.3592, 0.9215], ["O", 0.3162, 0.6503, 0.9618], ["O", 0.8208, 0.175, 0.6036], ["O", 0.8086, 0.1684, 0.7213], ["O", 0.9903, 0.5063, 0.9646], ["O", 0.8088, 0.5016, 0.8159], ["O", 0.2149, 0.1931, 0.7774], ["Mg", 0.8536, 0.3303, 0.9493], ["O", 0.8479, 0.6754, 0.603], ["Ba", 0.3324, 0.3328, 0.9237], ["O", 0.9936, 0.4998, 0.6037], ["O", 0.667, 0.3085, 0.96], ["O", 0.0666, 0.8464, 0.7603], ["O", 0.0432, 0.1365, 0.9045], ["Mg", 0.2236, 0.2322, 0.7374], ["O", 0.5085, 0.0135, 0.6045], ["Mg", 0.1999, 0.8194, 0.6701], ["Ba", 0.6815, 0.6154, 0.6814], ["Mg", 0.3897, 0.1195, 0.8797], ["Mg", 0.8607, 0.1631, 0.8322], ["Mg", 0.1743, 0.6632, 0.6152], ["Mg", 0.1944, 0.9169, 0.8343], ["O", 0.11, 0.4409, 0.8047], ["O", 0.6959, 0.6144, 0.7593], ["Mg", 0.6791, 0.0089, 0.948], ["Mg", 0.3382, 0.9988, 0.6209], ["Mg", 0.4851, 0.3462, 0.6192], ["O", 0.1647, 0.3417, 0.6024], ["O", 0.6912, 0.1747, 0.664], ["O", 0.325, 0.1498, 0.9617], ["O", 0.6525, 0.3327, 0.6048], ["O", 0.9224, 0.0887, 0.8024], ["O", 0.8799, 0.0312, 0.8585], ["O", 0.1812, 0.6502, 0.6532], ["O", 0.0128, 0.3245, 0.6542], ["O", 0.5142, 0.9961, 0.9634], ["O", 0.8569, 0.6962, 0.9641], ["Ba", 0.2708, 0.5031, 0.6887], ["O", 0.3413, 0.013, 0.8042], ["Ba", 0.1143, 0.1502, 0.6419], ["Mg", 0.954, 0.0984, 0.7208], ["O", 0.4976, 0.7404, 0.8543], ["Ba", 0.5222, 0.8383, 0.6397], ["Ba", 0.1362, 0.9444, 0.9252], ["O", 0.1757, 0.8334, 0.6033], ["Mg", 0.8754, 0.928, 0.8262], ["O", 0.4883, 0.8257, 0.7948], ["Ba", 0.515, 0.9673, 0.7038], ["Ba", 0.6838, 0.2975, 0.853], ["Mg", 0.1418, 0.4939, 0.9474], ["Ba", 0.3414, 0.5196, 0.7674], ["O", 0.5381, 0.3363, 0.7781], ["Mg", 0.9984, 0.9185, 0.6889], ["O", 0.102, 0.3024, 0.7296], ["O", 0.9998, 0.5252, 0.7512], ["Mg", 0.1945, 0.9363, 0.7298], ["O", 0.1623, 0.3366, 0.9617], ["Mg", 0.9275, 0.2372, 0.8912], ["Mg", 0.0063, 0.8355, 0.6193], ["O", 0.4611, 0.5224, 0.8111], ["Mg", 0.5712, 0.4347, 0.7413], ["Mg", 0.0442, 0.9946, 0.7795], ["Mg", 0.8198, 0.5036, 0.6169], ["Ba", 0.2524, 0.5166, 0.8504], ["Mg", 0.0898, 0.1133, 0.8654], ["O", 0.7401, 0.7293, 0.8211], ["Mg", 0.9713, 0.3648, 0.7283], ["Ba", 0.4836, 0.8854, 0.8916], ["O", 0.3826, 0.9736, 0.6583], ["O", 0.9891, 0.0075, 0.9609], ["Mg", 0.0025, 0.1811, 0.9432], ["O", 0.655, 0.8288, 0.9617], ["O", 0.5055, 0.5087, 0.6011], ["O", 0.1731, 0.2657, 0.8402], ["Mg", 0.5519, 0.7263, 0.8181], ["Mg", 0.8475, 0.968, 0.8958], ["Ba", 0.6161, 0.6228, 0.8733], ["Mg", 0.994, 0.3283, 0.6157], ["Ba", 0.4019, 0.2083, 0.6886], ["O", 0.3938, 0.4042, 0.7274], ["O", 0.9545, 0.4591, 0.6976], ["O", 0.9096, 0.0323, 0.6823], ["Ba", 0.7175, 0.0012, 0.7685]]}, "definitions": "The barrier for holes is the channel's valence edge less the insulator's, and that for electrons is the insulator's conduction edge less the channel's. By our own rule, the glass's valence edge passes over one filled level for every 20 anions, which in oxides usually puts it 0.2 to 0.7 eV under the highest, and with nitrogen can put it further. Its conduction edge passes over up to as many empty levels that are spread over fewer than ten atoms.", "run_times": ["r²SCAN and HSE06 on the channel's crystal (4 atoms): 11 s on 16 vCPUs (Intel Xeon).", "melt, quench and vibrations of the glass with PET-MAD, 6 runs (114 atoms): 1,290 to 1,494 s each on 4 vCPUs (Intel Xeon).", "r²SCAN relaxation of the glass in the DFT code, 6 runs (114 atoms): 246 to 1,101 s each on 16 vCPUs (Intel Xeon).", "levels of the glass in the DFT code, once with HSE06 and twice with dielectric-dependent PBE0, 6 runs (114 atoms): 448 to 761 s each on 16 vCPUs (Intel Xeon).", "melt and quench of the insulator on the channel with PET-MAD, 10 runs (297 atoms): 540 to 1,644 s each on 16 vCPUs (AMD EPYC, Intel Xeon).", "r²SCAN relaxation of the stack in the DFT code, 10 runs (387 atoms): 394 to 1,120 s each on 16 vCPUs (Intel Xeon)."]}